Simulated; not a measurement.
{"formula": "Li", "space_group": "Im-3m", "property": "relaxed structure and ground state", "method": {"name": "r²SCAN+D3", "program": "dft", "in_general": "The crystal is relaxed with density functional theory in a plane-wave PAW code, using r²SCAN+D3, with spin. That is r²SCAN, a meta-GGA functional, with the D3(BJ) correction for dispersion forces. DFT starts from a learned potential's guess (PET-MAD or PET-OMat) where that lies near the starting structure, and from the starting structure too where the guess goes far. A few collinear magnetic orders are tried wherever a moment survives, and the relaxation keeps the starting symmetry unless such an order lowers it. All this is at 0 K, for perfectly ordered crystals, without zero-point energy, spin–orbit coupling or a Hubbard U. D3 adds an attraction between pairs of atoms, whose strength goes by their elements and their numbers of neighbours. It is used with Becke–Johnson damping and without its three-body term. D4 has one, but its pair terms differ too, since they depend on charges and have other fitted numbers. In the binding between layers, chains or molecules, that difference outweighed the triples in about half of 38 crystals that we compared. For some elements the pairs' strength can change abruptly with the number of neighbours, which put steps of up to 75 meV per atom in the energies of their measured crystals as we scaled the cells. Such steps turned up with Cr, Mn, Fe, Co, Ni, Ge, Mo, Tc, Ru, Pd, In, Sn, W, Re, Tl and Pb, though seldom with some of them."}, "structure": {"cell": {"a": 3.423}, "sites": [["Li", "2a", 0, 0, 0]], "relaxed_in": "r²SCAN+D3", "starting_structure": "a measured one from the Crystallography Open Database", "before_relaxation": {"space_group": "Im-3m", "cell": {"a": 3.509}, "sites": [["Li", "2a", 0, 0, 0]]}}, "values": {"volume_Å3_per_atom": 20.05, "density_g_per_cm3": 0.57, "formation_energy_eV_per_atom": 0.0, "band_gap_eV": 0.0, "magnetic_order": "none"}, "measured": ["Measured at 293 K: a = 3.509 Å (Covington and Montgomery, The Journal of Chemical Physics, 1957; COD 9012448). The relaxed volume is 7.2% smaller."], "notes_on_the_results": {"notes": ["Relaxed Li: space group Im-3m, 1 atom in the primitive cell, 20.05 Å³ per atom, 0.57 g/cm³", "Neighbours: Li has 14 Li (8 at 2.96 and 6 at 3.42 Å).", "Formation energy: 0.000 eV per atom, from bcc Li (space group Im-3m).", "Magnetism: no moments survive from a start with parallel spins. The first, coarse run had moments, which died in the relaxation.", "Band gap (r²SCAN+D3): none, so it is a metal. The density of states at the Fermi level, averaged over about 0.1 eV, is 0.43 per eV per atom."]}, "run_times": {"this_calculation": ["r²SCAN+D3 single point (1 atom, 8×8×8 k-mesh, spin-polarised): 1 s on 4 vCPUs (AMD EPYC).", "r²SCAN+D3 relaxation, 3 runs (1 atom): from 2 s (22×22×22 k-mesh, 2 steps) to 6 s (16×16×16 k-mesh, spin-polarised, 6 steps) on 4 vCPUs (AMD EPYC), summing to 14 s.", "r²SCAN+D3 single point with band energies (1 atom, 13×13×13 k-mesh, bands at 331 k-points): 1 s on 4 vCPUs (AMD EPYC).", "s-dftd3, D3 dispersion energies at several volumes (1 atom): 1 s on 4 vCPUs (AMD EPYC).", "Together these used 68 vCPU-seconds."]}}